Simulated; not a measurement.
{"formula": "TiNiSn", "space_group": "F-43m", "property": "relaxed structure and ground state", "method": {"name": "vdW-DF3-opt2", "program": "VASP 6.6.1", "in_general": "The crystal is relaxed with density functional theory in VASP, a plane-wave PAW code, using vdW-DF3-opt2, a nonlocal van der Waals functional, with spin. DFT starts from a learned potential's guess (PET-MAD or PET-OMat) where that lies near the starting structure, and from the starting structure too where the guess goes far. A few collinear magnetic orders are tried wherever a moment survives, and the relaxation keeps the starting symmetry unless such an order lowers it. All this is at 0 K, for perfectly ordered crystals, without zero-point energy, spin–orbit coupling or a Hubbard U. VASP gives the energies, forces and stresses, and our own optimiser moves the atoms and the cell, with the stress corrected for the finite cutoff."}, "structure": {"cell": {"a": 5.906}, "sites": [["Ti", "4a", 0, 0, 0], ["Ni", "4c", 0.25, 0.25, 0.25], ["Sn", "4b", 0.5, 0.5, 0.5]], "relaxed_in": "vdW-DF3-opt2", "starting_structure": "a calculated one from the Materials Project", "before_relaxation": {"space_group": "F-43m", "cell": {"a": 5.907}, "sites": [["Ti", "4a", 0, 0, 0], ["Ni", "4c", 0.25, 0.25, 0.25], ["Sn", "4b", 0.5, 0.5, 0.5]]}}, "values": {"volume_Å3_per_atom": 17.17, "density_g_per_cm3": 7.26, "formation_energy_eV_per_atom": -0.56, "band_gap_eV": 0.45, "least_direct_gap_eV": 1.17, "magnetic_order": "none"}, "notes_on_the_results": {"notes": ["Relaxed TiNiSn: space group F-43m, 3 atoms in the primitive cell, 17.17 Å³ per atom, 7.26 g/cm³", "Neighbours: Ti has 4 Ni at 2.56 Å and 6 Sn at 2.95 Å. Ni has 4 Sn at 2.56 Å and 4 Ti at 2.56 Å. Sn has 4 Ni at 2.56 Å and 6 Ti at 2.95 Å.", "Formation energy: −0.560 eV per atom, from ω-Ti (space group P6/mmm; vdW-DF3-opt2 puts this form 12 meV per atom lower than hcp Ti), ferromagnetic fcc Ni (space group Fm-3m) and white Sn (space group I4_1/amd; vdW-DF3-opt2 puts this form 13 meV per atom lower than grey Sn).", "Magnetism: no moments survive from a start with parallel spins.", "Band gap (vdW-DF3-opt2): 0.45 eV, indirect, from Γ to X. The least direct gap is 1.17 eV, at X."]}, "run_times": {"this_calculation": ["VASP, vdW-DF3-opt2 single point, 3 runs (3 atoms): from 22 s (5×5×5 k-mesh, spin-polarised, light settings) to 48 s (8×8×8 k-mesh) on 16 vCPUs, summing to 97 s.", "The learned potential PET-OMat, finite-difference Hessian to precondition DFT's relaxation (3 atoms): 11 s on 4 vCPUs (AMD EPYC).", "VASP, vdW-DF3-opt2 relaxation (3 atoms, 6×6×6 k-mesh, 2 steps): 52 s on 16 vCPUs (Intel Xeon).", "VASP, vdW-DF3-opt2 single point with band energies (3 atoms, 7×7×7 k-mesh, bands at 133 k-points): 46 s on 16 vCPUs (Intel Xeon).", "Together these used 53 vCPU-minutes."]}}